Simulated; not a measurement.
{"formula": "VO(AsO4)", "space_group": "P2_1/c", "property": "effective masses", "method": {"name": "r²SCAN without spin–orbit coupling or phonons, as the bare bands' conductivity masses, averaged over each edge's carriers at 300 K", "program": "The DFT code and BoltzTraP2 26.3.1"}, "notes": ["By the lengths of its bonds it only just counts as layered, so the mass within its layers needn't be that of separate sheets.", "A carrier's mass is the harmonic mean over directions.", "The distance to the next band is the least at one k-point, among the states within 0.1 eV of the edge.", "A density-of-states mass gives the effective density of states at 300 K, and can lie under the conductivity mass where a band isn't parabolic.", "Coordinates of k are in the reciprocal axes of the conventional cell.", "The remaining notes are on the crystal's structure and ground state.", "The crystal lies 7 meV per atom above another structure of this formula, one built by analogy with a form of VPO₅, in space group Cc.", "A real form can lie above another if it is made at high pressure or temperature. DFT can also misrank two forms, as r²SCAN puts rutile above anatase, and hcp Co above bcc.", "In our tests on thirteen oxides of pentavalent V, the gap in r²SCAN was from 13% narrower than the measured one to 30% wider, and more often wider."], "caution": "Some of these results are doubtful; see the notes after them.", "values": {"electron_mass_mₑ": 14, "electron_masses_by_direction_mₑ": {"along a": 8.8, "normal to the ab plane": 20, "along b": 20}, "electron_mass_within_layers_mₑ": 12, "electron_density_of_states_mass_mₑ": 12, "effective_density_of_conduction_states_at_300_K_per_cm3": 1.1e+21, "conduction_bottom_at": "zone-boundary point k = (0.5, 0, 0)", "distance_to_the_next_conduction_band_eV": 0.0, "hole_mass_mₑ": 10, "hole_masses_by_direction_mₑ": {"at 13° from a": 5.8, "along b": 15, "at 13° from the normal to the ab plane": 17}, "hole_mass_within_layers_mₑ": 8.6, "hole_density_of_states_mass_mₑ": 20, "effective_density_of_valence_states_at_300_K_per_cm3": 2.2e+21, "valence_top_at": "near k = (0.23, 0.06, −0.07)", "distance_to_the_next_valence_band_eV": 0.0}, "structure": {"cell": {"a": 6.329, "b": 8.477, "c": 8.95, "beta": 134.82}, "sites": [["V", "4e", 0.1228, 0.1769, 0.157], ["As", "4e", 0.3781, 0.7478, 0.8434], ["O", "4e", 0.1099, 0.14, 0.6408], ["O", "4e", 0.128, 0.6211, 0.64], ["O", "4e", 0.2163, 0.6344, 0.3905], ["O", "4e", 0.3514, 0.1388, 0.4414], ["O", "4e", 0.4638, 0.1358, 0.2084]], "relaxed_in": "r²SCAN", "starting_structure": "a measured one from the Crystallography Open Database"}, "ground_state": {"method": "r²SCAN", "program": "dft", "energy_above_hull_meV_per_atom": 7, "magnetic_order": "none"}, "notes_on_the_results": {"notes": ["HSE06 puts the valence top at zone-boundary point k = (0, 0.5, 0.5), so the holes' masses may differ from these."], "on_the_method": {"known_error": "We have no test on bands as narrow as its electrons' and holes', whose masses depend strongly on the functional, and whose real carriers often hop as small polarons."}}, "run_times": {"this_property": ["r²SCAN single point with band energies, 5 runs (28 atoms, 36 k-points): from 9 s (bands at 52 k-points) to 32 s (bands at 320 k-points) on 16 vCPUs (AMD EPYC), summing to 2.1 min.", "r²SCAN single point with band energies, 2 runs (28 atoms, 36 k-points): 13 s (bands at 1 k-point) and 15 s (bands at 5 k-points) on 4 vCPUs (AMD EPYC).", "BoltzTraP2, band interpolation and Boltzmann transport (28 atoms, 12 bands, 568 irreducible k-points): 22 s on 4 vCPUs (AMD EPYC).", "Together these used 37 vCPU-minutes."]}}